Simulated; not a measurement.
{"formula": "BaPt4In", "space_group": "F-43m", "property": "Bader charges", "method": {"name": "r²SCAN, with Bader's analysis of the density", "program": "our DFT code", "known_error": "In our tests on over 100 crystals, our DFT code's and VASP's mean charges of an element differed by 0.01 e in the median, and by about 0.3 e at most, in perchlorates, where our DFT code's match a calculation with all the electrons."}, "notes": ["A Bader charge is not an oxidation state: in a salt it's usually smaller, and in an alloy it also counts how the atoms share the space.", "Our own script averages the atoms' charges, and gives any maximum of the density on a bond between two like atoms of a non-metal or metalloid to those atoms.", "Electrons between the atoms, as in an electride, count as an atom's unless the density has a maximum there.", "The values leave out spin–orbit coupling."], "structure": {"cell": {"a": 7.796}, "sites": [["Ba", "4a", 0, 0, 0], ["Pt", "16e", 0.6241, 0.6241, 0.6241], ["In", "4c", 0.25, 0.25, 0.25]], "relaxed_in": "r²SCAN", "starting_structure": "a calculated one from the Alexandria database"}, "values": {"mean_charges_e": {"Ba": 1.22, "Pt": -0.49, "In": 0.72}, "mean_basin_volumes_Å3": {"Ba": 20.6, "Pt": 19.7, "In": 19.0}}, "ground_state": {"method": "r²SCAN", "program": "our DFT code", "energy_above_hull_meV_per_atom": 95, "magnetic_order": "none"}, "run_times": {"this_property": ["Our DFT code, r²SCAN single point with Bader charges (6 atoms, 9×9×9 k-mesh): 16 s on 4 vCPUs (Intel Xeon)."]}}